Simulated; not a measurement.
{"formula": "LaPd4CuSb2", "space_group": "R-3m", "property": "Bader charges", "method": {"name": "r²SCAN, with Bader's analysis of the density", "program": "our DFT code", "known_error": "In our tests on over 100 crystals, our DFT code's and VASP's mean charges of an element differed by 0.01 e in the median, and by about 0.3 e at most, in perchlorates, where our DFT code's match a calculation with all the electrons."}, "notes": ["Sites are numbered by element in the order of the structure's list, and are given only where an element's atoms differ by 0.05 e or more.", "A Bader charge is not an oxidation state: in a salt it's usually smaller, and in an alloy it also counts how the atoms share the space.", "Our own script averages the atoms' charges, and gives any maximum of the density on a bond between two like atoms of a non-metal or metalloid to those atoms.", "Electrons between the atoms, as in an electride, count as an atom's unless the density has a maximum there.", "The values leave out spin–orbit coupling."], "structure": {"cell": {"a": 4.468, "c": 26.694}, "sites": [["La", "3a", 0, 0, 0], ["Pd", "6c", 0, 0, 0.1393], ["Pd", "6c", 0, 0, 0.4048], ["Cu", "3b", 0, 0, 0.5], ["Sb", "6c", 0, 0, 0.242]], "relaxed_in": "r²SCAN", "starting_structure": "a calculated one from the Alexandria database"}, "values": {"mean_charges_e": {"La": 1.61, "Pd": -0.55, "Cu": 0.27, "Sb": 0.16}, "charges_of_unlike_sites_e": {"Pd1": -0.3, "Pd2": -0.8}, "mean_basin_volumes_Å3": {"La": 22.5, "Pd": 19.2, "Cu": 11.4, "Sb": 21.6}}, "ground_state": {"method": "r²SCAN", "program": "our DFT code", "energy_above_hull_meV_per_atom": 100, "magnetic_order": "none"}, "run_times": {"this_property": ["Our DFT code, r²SCAN single point with Bader charges (8 atoms, 722 k-points): 47 s on 4 vCPUs (Intel Xeon)."]}}